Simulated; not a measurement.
{"formula": "La5Si3", "space_group": "I4/mcm", "property": "orbital make-up of the electronic states", "method": {"name": "r²SCAN, with Löwdin's projections of the states", "program": "our DFT code", "known_error": "In our tests on 61 crystals, our DFT code and VASP agreed within 0.05 eV on a centre and 1 point on a share nine times in ten, but another choice of orbitals often changes a share by 10 to 60% of itself, and typically moves a centre by 0.1 eV, or by 0.3 for an early metal's d and 0.7 for a metal's p."}, "notes": ["Our DFT code projects the states on free atoms' orbitals, made orthogonal by Löwdin's method, and our own script averages over energy, so counts and shares are approximate.", "A shell's centre is the mean energy of the middle 80% of its filled states, over all its element's atoms, and its marks are the means around their 10% and 90% points. Its count includes its share of the bonds, so a formally empty shell has one too.", "Energies are from the Fermi level, and states are counted down to −12 eV, or −17 for La 5d and Si 3p. A shell may have gaps between its marks, so its centre is a mean and needn't be a level. Weight in a distant band can pull a mark far out, and the centre too.", "Densities of states are of both spins, and are converged to about 5%, except beside narrow peaks and in dips. Those at the Fermi level are averaged over about 0.1 eV, so beside a steep edge they take in its tail.", "The rest of the states lies in shells that aren't named, such as most elements' outer s, or in no orbital, as between the atoms. Most metals' empty p shells aren't projected on, so their neighbours' counts and shares take in part of that weight.", "The d shell of La is wide enough to take in part of the neighbours' states, so its weight in the filled states and at the Fermi level can be too high.", "The f shell of La is empty in the free atom, so its count is mixed in from other states, and its weight in the filled states and at the Fermi level depends much on the projection.", "The remaining notes are on the crystal's structure and ground state.", "A crystal with this formula and space group has been made, but this one began from another, predicted structure, and needn't have the same arrangement of atoms.", "r²SCAN can give a metal moments that are too large, or that the real one lacks, and can choose the wrong order."], "caution": "The crystal's structure or ground state is in some doubt; see the notes after the results.", "structure": {"cell": {"a": 12.138, "c": 6.177}, "sites": [["La", "4b", 0, 0.5, 0.25], ["La", "16k", 0.0899, 0.2122, 0], ["Si", "4a", 0, 0, 0.25], ["Si", "8h", 0.1577, 0.6577, 0]], "relaxed_in": "r²SCAN", "starting_structure": "a guess, made by putting other elements into a known structure and scaling its cell"}, "values": {"filled_shells": {"La 5d": {"electrons_per_atom": 2.2, "centre_eV": -1.77, "lower_mark_eV": -5.6, "upper_mark_eV": -0.2}, "La 4f": {"electrons_per_atom": 0.1, "centre_eV": -1.27, "lower_mark_eV": -3.6, "upper_mark_eV": -0.2}, "Si 3p": {"electrons_per_atom": 2.9, "centre_eV": -1.86, "lower_mark_eV": -2.9, "upper_mark_eV": -1.0}}, "states_at_the_fermi_level_per_eV_per_atom": 0.78, "mean_states_per_eV_per_atom_in_ranges_from_the_fermi_level": {"−1.5 to 0 eV": 0.69, "−0.3 to 0 eV": 0.79, "0 to 0.3 eV": 1.0, "0 to 1.5 eV": 1.15}, "shares_at_the_fermi_level_percent": {"La 5d": 77, "Si 3p": 8, "La 4f": 7, "the rest": 7}, "states_at_the_fermi_level_per_eV_per_atom_of_its_element": {"La 5d": 0.97, "La 4f": 0.092, "Si 3p": 0.17}}, "ground_state": {"method": "r²SCAN", "program": "our DFT code", "energy_above_hull_meV_per_atom": 41, "magnetic_order": "antiferromagnetic", "kind_of_order_is_decided_in_this_method": false}, "notes_on_the_results": {"notes": ["Within 1.5 eV of the Fermi level the density of states, per eV and atom and averaged over about 0.1 eV, is highest (1.71) at the upper end of that range. Within 1.5 eV of the Fermi level it is lowest (0.33) at −0.85 eV.", "The remaining notes are on the crystal's structure and ground state.", "The crystal lies 41 meV per atom above another structure of this formula, a measured one (COD 1531377) in space group I4/mcm too but with its atoms arranged differently.", "The magnetic order is undecided, since the lowest states are too close to rank with confidence."]}, "run_times": {"this_property": ["Our DFT code, r²SCAN single point with density of states, 3 runs (32 atoms, 396-point k-mesh for the density of states, spin-polarised): from 5.6 min (54 k-points) to 8.7 min (225 k-points) on 16 vCPUs (Intel Xeon), summing to 23 min."]}}